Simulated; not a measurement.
{"formula": "Rb3In(IO3)6", "space_group": "P-1", "property": "electric field gradients and quadrupole couplings", "method": {"name": "r²SCAN", "program": "dft", "known_error": "In our tests on 74 crystals, 83 quadrupole couplings of various elements lay typically 10% from the measured ones, and within 25% four times in five, though small ones can be far off."}, "notes": ["The gradients are for atoms at rest. Vzz is the tensor's principal value of largest size. A coupling is the size of eQVzz/h, for the isotope's tabulated quadrupole moment Q (Stone, IAEA, INDC(NDS)-0833, 2021). A site's number counts its element's sites in the structure's order.", "Spin–orbit coupling is left out, which can move the gradients at and beside In and I. In our tests it moved some heavy elements' by next to nothing, and Bi's in Bi₂Se₃ by over half.", "The remaining notes are on the crystal's structure and ground state.", "The gap in r²SCAN is typically 20 to 30% too narrow, by our tests."], "caution": "Some of these results are doubtful; see the notes after them.", "values": {"sites": {"Rb1": {"Vzz_1e21_V_per_m2": -5.85, "asymmetry": 0.82, "isotope": "87Rb", "quadrupole_coupling_size_MHz": 18.9, "highest_NQR_line_MHz": 10.5}, "Rb2": {"Vzz_1e21_V_per_m2": 3.52, "asymmetry": 0.35, "isotope": "87Rb", "quadrupole_coupling_size_MHz": 11.4, "highest_NQR_line_MHz": 5.79}, "In": {"Vzz_1e21_V_per_m2": 3.44, "asymmetry": 0.13, "isotope": "115In", "quadrupole_coupling_size_MHz": 64.3, "highest_NQR_line_MHz": 10.7}, "I1": {"Vzz_1e21_V_per_m2": -56.2, "asymmetry": 0.35, "Vzz_axis": "at 53° to its shortest bond (to O)", "isotope": "127I", "quadrupole_coupling_size_MHz": 935, "highest_NQR_line_MHz": 274}, "I2": {"Vzz_1e21_V_per_m2": -54.8, "asymmetry": 0.26, "Vzz_axis": "at 55° to its shortest bond (to O)", "isotope": "127I", "quadrupole_coupling_size_MHz": 911, "highest_NQR_line_MHz": 270}, "I3": {"Vzz_1e21_V_per_m2": -55.1, "asymmetry": 0.3, "Vzz_axis": "at 55° to its shortest bond (to O)", "isotope": "127I", "quadrupole_coupling_size_MHz": 917, "highest_NQR_line_MHz": 270}, "O1": {"Vzz_1e21_V_per_m2": 14.8, "asymmetry": 0.12, "isotope": "17O", "quadrupole_coupling_size_MHz": 9.18, "highest_NQR_line_MHz": 2.75}, "O2": {"Vzz_1e21_V_per_m2": 14.0, "asymmetry": 0.02, "isotope": "17O", "quadrupole_coupling_size_MHz": 8.65, "highest_NQR_line_MHz": 2.59}, "O3": {"Vzz_1e21_V_per_m2": 13.4, "asymmetry": 0.23, "isotope": "17O", "quadrupole_coupling_size_MHz": 8.29, "highest_NQR_line_MHz": 2.46}, "O4": {"Vzz_1e21_V_per_m2": 13.6, "asymmetry": 0.06, "isotope": "17O", "quadrupole_coupling_size_MHz": 8.45, "highest_NQR_line_MHz": 2.53}, "O5": {"Vzz_1e21_V_per_m2": 14.5, "asymmetry": 0.11, "isotope": "17O", "quadrupole_coupling_size_MHz": 8.98, "highest_NQR_line_MHz": 2.69}, "O6": {"Vzz_1e21_V_per_m2": 13.7, "asymmetry": 0.2, "isotope": "17O", "quadrupole_coupling_size_MHz": 8.48, "highest_NQR_line_MHz": 2.52}, "O7": {"Vzz_1e21_V_per_m2": 13.7, "asymmetry": 0.24, "isotope": "17O", "quadrupole_coupling_size_MHz": 8.48, "highest_NQR_line_MHz": 2.52}, "O8": {"Vzz_1e21_V_per_m2": 14.0, "asymmetry": 0.2, "isotope": "17O", "quadrupole_coupling_size_MHz": 8.69, "highest_NQR_line_MHz": 2.59}, "O9": {"Vzz_1e21_V_per_m2": 15.1, "asymmetry": 0.16, "isotope": "17O", "quadrupole_coupling_size_MHz": 9.32, "highest_NQR_line_MHz": 2.78}}}, "structure": {"cell": {"a": 7.091, "b": 7.096, "c": 10.756, "alpha": 88.06, "beta": 71.72, "gamma": 72.76}, "sites": [["Rb", "1a", 0, 0, 0], ["Rb", "2i", 0.1657, 0.0216, 0.6031], ["In", "1e", 0.5, 0.5, 0], ["I", "2i", 0.032, 0.5247, 0.8105], ["I", "2i", 0.4102, 0.4499, 0.3633], ["I", "2i", 0.4413, 0.9627, 0.1901], ["O", "2i", 0.0408, 0.5515, 0.3214], ["O", "2i", 0.0758, 0.2093, 0.1847], ["O", "2i", 0.1686, 0.5401, 0.0504], ["O", "2i", 0.2923, 0.1505, 0.8134], ["O", "2i", 0.3048, 0.8471, 0.3265], ["O", "2i", 0.3389, 0.5668, 0.6151], ["O", "2i", 0.4062, 0.2007, 0.3987], ["O", "2i", 0.4283, 0.8163, 0.0548], ["O", "2i", 0.4732, 0.6026, 0.8157]], "relaxed_in": "r²SCAN", "starting_structure": "a calculated one from the Materials Project"}, "ground_state": {"method": "r²SCAN", "program": "dft", "energy_above_hull_meV_per_atom": 0, "magnetic_order": "none"}, "notes_on_the_results": {"notes": ["By Löwdin's projections, I1's p orbital along the axis of Vzz holds 1.16 electrons, and the two across it 0.84 each on average; I2's p orbital along the axis of Vzz holds 1.13 electrons, and the two across it 0.84 each on average; I3's p orbital along the axis of Vzz holds 1.16 electrons, and the two across it 0.84 each on average. These counts move charge from anions to cations, so they compare only between sites with like neighbours, and to about 0.03 electron. In our tests such counts followed large changes of a gradient, but not always those of about 10%.", "Where the asymmetry is near 1, Vzz's sign and axis say little."]}, "run_times": {"this_property": ["r²SCAN single point with electric field gradients (28 atoms, 90 k-points): 25 s on 16 vCPUs (AMD EPYC).", "r²SCAN single point (28 atoms, 90 k-points): 31 s on 16 vCPUs (AMD EPYC).", "Together these used 15 vCPU-minutes."]}}